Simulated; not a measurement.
{"formula": "TiSn4O10", "space_group": "P-1", "property": "orbital make-up of the electronic states", "method": {"name": "r²SCAN, with Löwdin's projections of the states", "program": "our DFT code", "known_error": "In our tests on 61 crystals, our DFT code and VASP agreed within 0.05 eV on a centre and 1 point on a share nine times in ten, but another choice of orbitals often changes a share by 10 to 60% of itself, and typically moves a centre by 0.1 eV, or by 0.3 for an early metal's d and 0.7 for a metal's p."}, "notes": ["Our DFT code projects the states on free atoms' orbitals, made orthogonal by Löwdin's method, and our own script averages over energy, so counts and shares are approximate.", "A shell's centre is the mean energy of the middle 80% of its filled states, over all its element's atoms, and its marks are the means around their 10% and 90% points. Its count includes its share of the bonds, so a formally empty shell has one too.", "What a shell has below the lowest energy that is counted, as in the 2s bands of N, O and F, is left out, so its count can be short.", "Energies are from the valence-band top, and states are counted down to −12 eV, or −17 for Sn 5s. A shell may have gaps between its marks, so its centre is a mean and needn't be a level. Weight in a distant band can pull a mark far out, and the centre too.", "The shares of the highest filled and the lowest empty state are means over any states that are degenerate with them. Those within 0.3 eV can differ, since a flatter band nearby can outweigh that state.", "The rest of the states lies in shells that aren't named, such as most elements' outer s, or in no orbital, as between the atoms. Most metals' empty p shells aren't projected on, so their neighbours' counts and shares take in part of that weight.", "These states are calculated without spin–orbit coupling, which would split Sn 5p.", "The remaining notes are on the crystal's structure and ground state.", "The gap in r²SCAN is typically 20 to 30% too narrow, by our tests."], "structure": {"cell": {"a": 4.732, "b": 5.679, "c": 13.373, "alpha": 78.88, "beta": 89.95, "gamma": 89.94}, "sites": [["Ti", "2i", 0, 0.3982, 0.8014], ["Sn", "1a", 0, 0, 0], ["Sn", "1e", 0.5, 0.5, 0], ["Sn", "2i", 0, 0.7963, 0.6016], ["Sn", "2i", 0.4977, 0.3003, 0.6025], ["Sn", "2i", 0.4998, 0.1015, 0.1995], ["O", "2i", 0.1895, 0.3236, 0.9343], ["O", "2i", 0.1914, 0.5253, 0.3325], ["O", "2i", 0.1911, 0.7026, 0.7435], ["O", "2i", 0.1907, 0.9063, 0.142], ["O", "2i", 0.1909, 0.1184, 0.5399], ["O", "2i", 0.2937, 0.2161, 0.7413], ["O", "2i", 0.2939, 0.4177, 0.1385], ["O", "2i", 0.3067, 0.6175, 0.5387], ["O", "2i", 0.3121, 0.0229, 0.3395], ["O", "2i", 0.3115, 0.8219, 0.9409]], "relaxed_in": "r²SCAN", "starting_structure": "a calculated one from the Materials Project"}, "values": {"filled_shells": {"Ti 3d": {"electrons_per_atom": 1.9, "centre_eV": -3.29, "lower_mark_eV": -5.4, "upper_mark_eV": -1.6}, "Sn 5s": {"electrons_per_atom": 0.6, "centre_eV": -6.74, "lower_mark_eV": -7.7, "upper_mark_eV": -4.5}, "Sn 5p": {"electrons_per_atom": 0.9, "centre_eV": -4.06, "lower_mark_eV": -5.7, "upper_mark_eV": -2.3}, "O 2p": {"electrons_per_atom": 5.0, "centre_eV": -2.54, "lower_mark_eV": -5.7, "upper_mark_eV": -0.8}}, "shares_within_0.3_eV_of_the_valence_band_top_percent": {"O 2p": 98, "Sn 5p": 1, "the rest": 1}, "shares_within_0.3_eV_of_the_conduction_band_bottom_percent": {"Ti 3d": 77, "Sn 5s": 12, "O 2p": 7, "Sn 5p": 1, "the rest": 3}, "shares_of_the_highest_filled_state_percent": {"O 2p": 99}, "shares_of_the_lowest_empty_state_percent": {"Ti 3d": 77, "Sn 5s": 16, "O 2p": 3, "Sn 5p": 1, "the rest": 4}}, "ground_state": {"method": "r²SCAN", "program": "our DFT code", "energy_above_hull_meV_per_atom": 21, "magnetic_order": "none"}, "run_times": {"this_property": ["Our DFT code, r²SCAN single point with density of states (30 atoms, 90 k-points, 600-point k-mesh for the density of states): 2.1 min on 16 vCPUs (AMD EPYC)."]}}